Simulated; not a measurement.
{"formula": "La2CuN2", "space_group": "I4/mmm", "property": "relaxed structure and formation energy", "method": {"name": "r²SCAN", "program": "dft", "known_error": "On compounds other than oxides and halides in our tests, it missed measured formation enthalpies by 0.06 eV per atom and volumes by 1.6% on average. Its competing phases and elements may have used any of our builds. Put on one zero, their energies agreed within 0.13 meV per atom in nine of ten, but about one magnetic run in fifty ended in another state."}, "notes": ["A learned potential took the relaxation's first steps, and DFT finished it. No distortion of lower symmetry was looked for, except any that an order of spins or orbitals brings, so the crystal may be unstable against one.", "The hull is built from a list of measured and predicted phases of these elements, in the same method. Most of those were relaxed by a learned potential and then loosely by DFT, which in a few left the potential's cell as it was.", "In our tests the cohesive energies of 22 transition metals missed by 0.4 eV per atom on average, and a compound carries its elements' errors in proportion.", "The states at the Fermi level are averaged over about 0.1 eV.", "The formation energy is relative to double hcp La, fcc Cu and N₂ molecules.", "Our list of phases has no other structure of this formula, so none was compared."], "values": {"formation_energy_eV_per_atom": -1.167, "energy_above_hull_meV_per_atom": 57, "cohesive_energy_eV_per_atom": 5.43, "band_gap_eV": 0.0, "states_at_fermi_level_per_eV_per_atom": 0.3, "unenhanced_sommerfeld_coefficient_mJ_per_K2_per_mol_of_atoms": 0.71, "density_g_per_cm3": 7.06, "volume_Å3_per_atom": 17.39, "magnetic_order": "none", "dimensions_of_bonding": 3, "is_polar": false, "nearest_neighbours_Å": {"Cu–N": 1.88, "La–N": 2.38}, "neighbours": {"La": "5 N (1 at 2.38 and 4 at 2.68 Å), 4 Cu at 3.23 Å and 9 La (1 at 3.61, 4 at 3.63 and 4 at 3.79 Å)", "Cu": "2 N at 1.88 Å (180° apart) and 8 La at 3.23 Å", "N": "1 Cu at 1.88 Å and 5 La (1 at 2.38 and 4 at 2.68 Å)"}, "shortest_distances_of_other_pairs_Å": {"Cu–Cu": 3.79}, "lowest_mixture_of_other_formulas": [{"formula": "LaN", "space_group": "I4mm", "share_of_atoms": 0.8, "formation_energy_eV_per_atom": -1.531, "structure_is_from": "our own calculations"}, {"formula": "Cu", "share_of_atoms": 0.2}], "energy_above_that_mixture_meV_per_atom": 57}, "structure": {"cell": {"a": 3.787, "c": 12.125}, "sites": [["La", "4e", 0, 0, 0.3513], ["Cu", "2a", 0, 0, 0], ["N", "4e", 0, 0, 0.155]], "relaxed_in": "r²SCAN", "before_relaxation": {"source": "a calculated one from the Alexandria database", "space_group": "I4/mmm", "cell": {"a": 3.79, "c": 12.202}, "sites": [["La", "4e", 0, 0, 0.3502], ["Cu", "2a", 0, 0, 0], ["N", "4e", 0, 0, 0.1557]]}}, "notes_on_the_results": {"notes": ["Through its 5 N, La shares edges with 8 La, and corners with 4 La (La–N–La 177°). That count leaves out Cu.", "The LaN in the mixture lies 12 meV per atom below a measured form, which is in space group Fm-3m (COD 1537959).", "No lower state came from starting with parallel spins."]}, "run_times": {"relaxation_and_ground_state": ["The learned potential PET-MAD, first guess at the structure, which DFT may not use (5 atoms): 16 s on 4 vCPUs (AMD EPYC).", "r²SCAN single point, 5 runs (5 atoms): from 6 s (400 k-points, light settings) to 12 s (972 k-points) on 4 vCPUs (AMD EPYC), summing to 44 s.", "r²SCAN relaxation (5 atoms, 400 k-points, 6 steps): 12 s on 4 vCPUs (AMD EPYC).", "r²SCAN single point with band energies (5 atoms, 512 k-points, bands at 210 k-points): 15 s on 4 vCPUs (AMD EPYC).", "Together these used 5.8 vCPU-minutes."]}}